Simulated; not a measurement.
{"formula": "KUO3Br", "space_group": "Cmcm", "property": "refractive index and optical absorption", "method": {"name": "r²SCAN with spin–orbit coupling, by independent particles, with the shift that would give HSE06's gap without the coupling, and without excitons, local fields or phonons", "program": "dft", "known_error": "In our tests it missed 15 measured gaps of compounds of Tl, Pb or Bi by 0.4 eV on average, mostly too low, and eight refractive indices were 4% too high."}, "notes": ["Each transition is smeared by 0.1 eV, which limits how well an onset is placed.", "The onsets share the error of HSE06's gap.", "The remaining notes are on the crystal's structure and ground state.", "Where empty 5f levels set the gap, that in r²SCAN can be far narrower than a hybrid functional's, and we haven't tested it against measurement.", "With spin–orbit coupling a gap in r²SCAN is usually too narrow, so it needn't be nearer the real one than the gap without."], "caution": "Some of these results are doubtful; see the notes after them.", "values": {"refractive_index_at_long_wavelengths": 1.85, "electronic_permittivity": 3.41, "refractive_index_at_589_nm": 1.91, "refractive_index_at_589_nm_by_polarisation": {"along a": 1.85, "along b": 1.88, "along c": 1.98}, "birefringence_at_long_wavelengths": 0.081, "birefringence_at_589_nm": 0.132, "abbe_number": 17, "onset_of_direct_absorption_at_1_per_μm_eV": 3.22, "onset_above_band_gap_eV": 0.05, "onset_of_direct_absorption_at_10_per_μm_eV": 3.59, "direct_absorption_at_589_nm_per_μm": 0, "efficiency_of_an_ideal_solar_cell_0.5_μm_thick_by_direct_absorption_percent": 2.5}, "structure": {"cell": {"a": 6.942, "b": 17.981, "c": 4.147}, "sites": [["K", "4c", 0, 0.134, 0.25], ["U", "4c", 0, 0.4149, 0.25], ["O", "4c", 0, 0.5417, 0.25], ["O", "8g", 0.2383, 0.9102, 0.25], ["Br", "4c", 0, 0.7143, 0.25]], "relaxed_in": "r²SCAN", "starting_structure": "a calculated one, made by putting other elements into a structure from the Materials Project or the Crystallography Open Database and relaxing it with the learned potential PET-OMat"}, "ground_state": {"method": "r²SCAN", "program": "dft", "energy_above_hull_meV_per_atom": 0, "magnetic_order": "none"}, "notes_on_the_results": {"notes": ["Every transition is moved up by 1.61 eV, which without the coupling would make the least direct gap 3.63 eV, as in HSE06. The coupling narrows r²SCAN's least direct gap by 0.46 eV, to 1.56 eV, which the shift makes 3.17 eV. It narrows r²SCAN's band gap by 0.46 eV, and the same change turns the 3.63 eV in HSE06 into 3.17 eV.", "Some polarisation reaches 1 per μm at 3.17 eV, and at 4.68 eV all of them do, a spread of 1.51 eV. By axis, it is first reached at 4.68 eV along a, 3.17 eV along b and 3.21 eV along c.", "Up to 10 eV, the mean ε₂, smoothed by 0.1 eV, has peaks of 1.9 at 3.7 eV, 2.2 at 5.2 eV, 1.4 at 7.1 eV and 2.9 at 9.0 eV.", "Sunlight (AM1.5G) offers 1.1 mA/cm² above the band gap of 3.17 eV, of which a film 500 nm thick on a mirror, with no reflection at its front, absorbs 0.9. With only the radiative loss of a perfect absorber with that gap, a film's efficiency would be 2.5%. That is as uncertain as the absorption near the edge.", "Without the coupling, by the same functional and shift, absorption would reach 1 per μm at 3.73 eV, which is 0.10 eV above its band gap of 3.63 eV; the spread between polarisations would be 1.47 eV; the index at 589 nm would be 1.90; the Abbe number would be 20.1; a film's efficiency would be 0.5%.", "With an empty 5f shell, the real absorption can begin far under HSE06's gap. UO₃'s begins about 1 eV under it (Wei et al., Chem. Sci. 16, 6744, 2025), and uranyl salts absorb from 2.5 eV (Skrodzki et al., Sci. Rep. 8, 11629, 2018), though our HSE06 gives UO₂F₂ a gap of 5.0 eV. The shift exceeds the unshifted direct gap with the coupling, so the strength of the absorption near the edge is uncertain. r²SCAN misplaces the f levels of uranium, so the transitions from or to them are unreliable.", "A uranyl group also absorbs light from about 2.5 eV (Skrodzki et al., 2018, Sci. Rep. 8, 11629), by an excitation within the group, which a band gap leaves out.", "The remaining notes are on the crystal's structure and ground state.", "The crystal's relaxation moved far from the starting structure.", "The crystal's relaxation began in space group P2_1/m with 12 atoms in the primitive cell, and ended within 0.03 Å of the higher symmetry of space group Cmcm."]}, "run_times": {"this_property": ["r²SCAN single point, 2 runs (12 atoms): 18 s (36 k-points) and 39 s (144 k-points) on 4 vCPUs (Intel Xeon).", "HSE06 single point with band energies (12 atoms, 50 k-points, bands at 7 k-points): 82 s on 16 vCPUs (AMD EPYC).", "r²SCAN+SOC single point with band energies (12 atoms, 36 k-points, with a search for the band edges over many further k-points): 17 s on 16 vCPUs (Intel Xeon).", "r²SCAN+SOC single point with independent-particle optics (12 atoms, 48 k-points, 1,296-point k-mesh for the optics, 148 empty bands): 32 min on 16 vCPUs (AMD EPYC).", "r²SCAN single point with independent-particle optics (12 atoms, 48 k-points, 1,296-point k-mesh for the optics, 122 bands): 31 s on 16 vCPUs (AMD EPYC).", "r²SCAN single point with independent-particle optics (12 atoms, 60 k-points, 122 bands, k·p interpolation between the k-points): 1.7 min on 4 vCPUs (Intel Xeon).", "Together these used 9.3 vCPU-hours."]}}